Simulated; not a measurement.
{"formula": "Mn3Al9Si", "space_group": "P6_3/mmc", "property": "surface energy and work function", "of": {"face": "(1 0 -1 1)", "terminations": ["2 Al, with Al at 0.08 Å beneath it as cut", "Mn, with Si at 0.08 Å, Mn at 0.17 Å and 2 Al at 0.78 Å beneath it as cut"]}, "method": {"name": "r²SCAN on a slab", "program": "dft", "known_error": "In our r²SCAN tests on four faces of Fe and Ni, work functions were 0.25 to 1.0 eV too low, and Fe's mean surface energy matched measurement; other magnets' are untested."}, "notes": ["The slab was started in the crystal's magnetic order, and no other was tried at the face.", "The surface stress is rough: in our test on one face of a metal, it went from 0.8 to 1.9 N/m with the mesh and the thickness.", "The moments are sizes, for each element's outermost atoms, however deep those lie. Each is within a sphere whose radius is about 0.4 of its atom's shortest bond, so a change in that bond at the face changes the value by that alone.", "The cut breaks 29.3 Al–Al (2.77 to 2.93 Å), 16.0 Mn–Al (2.44 to 2.70 Å), 4.0 Al–Si (2.66 Å), 4.0 Mn–Si (2.44 Å) and 2.7 Mn–Mn (2.61 Å) bonds per nm², for the two new faces together.", "The slab's two sides differ, so its energy and stress are their means, and any pair of numbers is in the order of the terminations.", "The slab is bare and stoichiometric. A learned potential (PET-OMat) chose its cut and starting positions, from which r²SCAN relaxed it, with its middle held. A reconstruction may have been missed, and no other thickness was tried.", "The remaining notes are on the crystal's structure and ground state.", "r²SCAN can give a metal moments that are too large, or that the real one lacks, and can choose the wrong order."], "values": {"mean_surface_energy_J_per_m2": 1.51, "work_function_eV": [4.42, 4.12], "mean_tensile_surface_stress_averaged_over_directions_N_per_m": 1.3, "outer_atoms_move_out_from_slab_middle_A": [{"Al": -0.09}, {"Mn": 0.11}], "moment_within_spheres_of_topmost_atoms_μB": [{"Mn": 2.68}, {"Mn": 3.39}], "their_moment_within_spheres_in_the_crystal_μB": [{"Mn": 1.94}, {"Mn": 1.94}]}, "structure": {"cell": {"a": 7.467, "c": 7.682}, "sites": [["Mn", "6h", 0.1166, 0.2332, 0.25], ["Al", "6h", 0.4573, 0.9146, 0.25], ["Al", "12k", 0.2025, 0.405, 0.5619], ["Si", "2a", 0, 0, 0]], "relaxed_in": "r²SCAN", "starting_structure": "a calculated one from the Materials Project", "slab": {"atoms": 78, "thickness_A": 14.8, "surface_cell": {"a": 7.47, "b": 10.71, "gamma": 69.6}}}, "ground_state": {"method": "r²SCAN", "program": "dft", "energy_above_hull_meV_per_atom": 0, "magnetic_order": "ferromagnetic"}, "notes_on_the_results": {"notes": ["Another cut of this face gives 1.54 J/m², as the mean of its two sides."]}, "run_times": {"this_property": ["The learned potential PET-OMat, first guess at the structure, which DFT may not use (26 atoms): 8 s on 4 vCPUs (Intel Xeon).", "The learned potential PET-OMat, screening and relaxations of candidate slabs, 4 runs: from 55 s (at most 96 atoms, 1 face) to 2.8 min (at most 200 atoms, 8 faces) on 16 vCPUs (AMD EPYC), summing to 6.5 min.", "r²SCAN relaxation in a fixed cell, 4 runs (25 k-points, spin-polarised, cell with vacuum): from 4.8 min (52 atoms, 4 steps) to 28 min (78 atoms, 6 steps) on 16 vCPUs, summing to 65 min.", "r²SCAN single point, 7 runs (spin-polarised): from 56 s (26 atoms, 576 k-points) to 45 min (78 atoms, 64 k-points, cell with vacuum) on 16 vCPUs, summing to 88 min.", "Together these used 42 vCPU-hours.", "These runs were for 4 cuts of its faces together."]}}